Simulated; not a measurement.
{"formula": "Li5MnBr8", "space_group": "Cmmm", "property": "band gap", "method": {"name": "HSE06, without phonons or spin–orbit coupling", "program": "dft", "known_error": "We have no test on such magnets, and in our tests on 44 magnetic insulators of 3d metals HSE06 missed the measured gap by 0.7 eV on average."}, "notes": ["Whether the gap is direct is judged in the zone of the magnetic cell, which is twice as large as the crystal's primitive cell and folds its bands.", "HSE06 can hold up moments and open a false gap in a compound that is really a metal, as many with one d electron or a mixed valence are.", "The remaining notes are on the crystal's structure and ground state.", "r²SCAN+U can choose the wrong magnetic order, or give one to a crystal that really has none."], "caution": "The crystal's structure or ground state is in some doubt; see the notes after the results.", "values": {"band_gap_eV": 1.21, "gap_type": "indirect, but nearly direct", "least_direct_gap_eV": 1.22, "sizes_of_the_largest_moments_within_atomic_spheres_μB": {"Mn": 4.01}}, "structure": {"cell": {"a": 7.633, "b": 11.31, "c": 7.593}, "sites": [["Li", "2a", 0, 0, 0], ["Li", "8m", 0.25, 0.25, 0.2442], ["Mn", "2d", 0, 0, 0.5], ["Br", "4i", 0, 0.2496, 0], ["Br", "4j", 0, 0.243, 0.5], ["Br", "8o", 0.2329, 0, 0.2661]], "relaxed_in": "r²SCAN+U (U = 1.7 eV on Mn)", "starting_structure": "a guess, made by putting other elements into a structure that a learned potential had relaxed, and scaling its cell"}, "ground_state": {"method": "r²SCAN+U", "program": "dft", "energy_above_hull_meV_per_atom": 25, "band_gap_eV": 0.42, "magnetic_order": "antiferromagnetic", "kind_of_order_is_decided_in_this_method": false}, "notes_on_the_results": {"notes": ["The remaining notes are on the crystal's structure and ground state.", "The magnetic order is undecided, since the lowest states are too close to rank with confidence.", "The gap depends on the order: in r²SCAN+U and on the same k-points, another state, with a net moment of 4.0 μB per formula unit, has a gap that is 0.13 eV narrower."]}, "run_times": {"this_property": ["HSE06 single point with band energies (28 atoms, 12 k-points, bands at 9 k-points, spin-polarised): 34 s on 32 vCPUs (Intel Xeon)."]}}